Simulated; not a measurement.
{"formula": "Ir2MnGa", "space_group": "Fm-3m", "property": "pair of antisites", "of": {"defect": "Ga and Mn on each other's sites", "charge": 0}, "method": {"name": "r²SCAN supercell, relaxed in a fixed cell", "program": "dft", "known_error": "It wasn't checked against measurement; in our tests larger cells changed it by up to 0.52 eV, and may change it by more where the two atoms aren't neighbours or leave their sites."}, "notes": ["Two nearby atoms of unlike elements, from among Ga, Ir and Mn, were exchanged in an antiferromagnetic supercell of 56 atoms that repeats every 9.6 Å, and all atoms were relaxed in the fixed cell.", "The values leave out spin–orbit coupling.", "The remaining notes are on the crystal's structure and ground state.", "r²SCAN can give a metal moments that are too large, or that the real one lacks, and can choose the wrong order."], "caution": "The crystal's structure or ground state is in some doubt; see the notes after the results.", "structure": {"cell": {"a": 6.053}, "sites": [["Ir", "8c", 0.25, 0.25, 0.25], ["Mn", "4a", 0, 0, 0], ["Ga", "4b", 0.5, 0.5, 0.5]], "relaxed_in": "r²SCAN", "starting_structure": "a calculated one from the Materials Cloud three-dimensional crystals database, as copied in the data set Massive Atomic Diversity"}, "values": {"energy_to_exchange_two_nearby_atoms_eV": 0.36}, "ground_state": {"method": "r²SCAN", "program": "dft", "energy_above_hull_meV_per_atom": 0, "magnetic_order": "antiferromagnetic"}, "notes_on_the_results": {"notes": ["The cheapest pair is Ga–Mn (3.03 Å), whose exchange takes 0.36 eV.", "The mean distance to the atoms that were nearest to each site goes from 2.62 to 2.65 Å with Mn on Ga's site (8 Ir) and from 2.62 to 2.59 Å with Ga on Mn's site (8 Ir).", "The exchanged atoms' moments: Mn −3.9 μB, against −3.8 on its own site. Each is counted in a sphere whose size follows the atom's shortest bond, so part of a change can come from that. It has a net moment of 0.09 μB.", "A learned potential (PET-OMat) gave DFT its first guess, and found no other low minimum by pushing the atoms around this pair, leaving aside any in which it goes back. Further pairs were relaxed only with that potential, which puts Ir–Mn (2.61 Å), Ga–Ir (2.64 Å) and Ga–Ir (2.62 Å) higher, though it can misrank them.", "The remaining notes are on the crystal's structure and ground state.", "In its magnetic order, a distortion shifts atoms by up to 0.01 Å, which is averaged out in the structure that is given."]}, "run_times": {"this_property": ["The learned potential PET-OMat, relaxations of a supercell with an antisite pair (56 atoms, 4 defect positions): 17 s on 16 vCPUs (AMD EPYC).", "r²SCAN relaxation in a fixed cell, 2 runs (56 atoms, 3×3×3 k-mesh, spin-polarised, 4 steps): 2.5 to 2.7 min each on 16 vCPUs (AMD EPYC).", "r²SCAN single point, 3 runs (spin-polarised): from 14 s (8 atoms, 1,225 k-points) to 8.0 min (56 atoms, 175 k-points) on 16 vCPUs (AMD EPYC), summing to 9.9 min.", "r²SCAN single point (8 atoms, 189 k-points, spin-polarised): 9 s on 4 vCPUs (AMD EPYC).", "Together these used 4.1 vCPU-hours.", "Its runs, timed or not, include those on the perfect crystal."]}}